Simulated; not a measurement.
{"formula": "BaAlH5", "space_group": "Pna2_1", "property": "elastic stiffness", "method": {"name": "r²SCAN, from the stresses under strains of about 1% with the atoms relaxed, at 0 K", "program": "dft", "known_error": "In our tests of r²SCAN on semiconductors and insulators without moments, the bulk modulus was typically 6% from the measured one (167 crystals), and the shear modulus 4%, mostly too high (57)."}, "notes": ["The constants are the independent ones, in Voigt's notation, with x along a and y in the plane of a and b.", "The first three moduli are a polycrystal's, as Hill's means of Reuss's and Voigt's bounds, and they give the sound speeds and the Debye temperature. The hydrostatic bulk modulus is a single crystal's, in the limit of zero pressure. The minimum conductivity is Cahill's estimate of what vibrations alone would carry in the same solid fully disordered, at high temperature, and isn't the crystal's.", "An elastically stable crystal can still have unstable vibrations.", "The remaining notes are on the crystal's structure and ground state.", "The gap in r²SCAN is typically 20 to 30% too narrow, by our tests."], "structure": {"cell": {"a": 9.171, "b": 7.039, "c": 5.084}, "sites": [["Ba", "4a", 0.1864, 0.1549, 0], ["Al", "4a", 0.0409, 0.6535, 0.0264], ["H", "4a", 0.0078, 0.5524, 0.3473], ["H", "4a", 0.0781, 0.7865, 0.7534], ["H", "4a", 0.0843, 0.8421, 0.2308], ["H", "4a", 0.1406, 0.3038, 0.5219], ["H", "4a", 0.2062, 0.5436, 0.0408]], "relaxed_in": "r²SCAN", "starting_structure": "a calculated one from the Materials Project"}, "values": {"bulk_modulus_GPa": 39.6, "shear_modulus_GPa": 25.3, "young_modulus_GPa": 62.5, "poisson_ratio": 0.24, "elastically_stable": true, "elastic_constants_GPa": {"C11": 60.1, "C12": 25.1, "C13": 29.0, "C22": 72.8, "C23": 23.3, "C33": 69.4, "C44": 23.7, "C55": 35.7, "C66": 28.9}, "density_g_per_cm3": 3.43, "hydrostatic_bulk_modulus_GPa": 39.6, "bulk_modulus_bounds_GPa": [39.6, 39.7], "shear_modulus_bounds_GPa": [24.6, 26.0], "universal_anisotropy_index": 0.29, "bulk_over_shear_modulus": 1.57, "young_moduli_along_x_y_z_GPa": [44.3, 60.1, 53.4], "linear_compressibilities_along_x_y_z_per_TPa": [9.58, 7.96, 7.73], "longitudinal_sound_speed_km_per_s": 4.63, "transverse_sound_speed_km_per_s": 2.72, "mean_sound_speed_km_per_s": 3.01, "debye_temperature_K": 395, "minimum_lattice_thermal_conductivity_W_per_m_K": 1.1}, "ground_state": {"method": "r²SCAN", "program": "dft", "energy_above_hull_meV_per_atom": 0, "magnetic_order": "none"}, "run_times": {"this_property": ["r²SCAN relaxation in a fixed cell for the elastic constants, 5 runs (28 atoms, 60 k-points): from 24 s (1 step) to 3.1 min (5 steps) on 4 vCPUs, summing to 5.9 min.", "r²SCAN relaxation in a fixed cell for the elastic constants, 2 runs (28 atoms, 60 k-points): 24 s (4 steps) and 46 s (5 steps) on 16 vCPUs (Intel Xeon).", "Together these used 42 vCPU-minutes."]}}